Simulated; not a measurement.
{"formula": "LaYIn2", "space_group": "Pmmm", "property": "Bader charges", "method": {"name": "r²SCAN, with Bader's analysis of the density", "program": "our DFT code", "known_error": "In our tests on over 100 crystals, our DFT code's and VASP's mean charges of an element differed by 0.01 e in the median, and by about 0.3 e at most, in perchlorates, where our DFT code's match a calculation with all the electrons."}, "notes": ["A Bader charge is not an oxidation state: in a salt it's usually smaller, and in an alloy it also counts how the atoms share the space.", "Our own script averages the atoms' charges, and gives any maximum of the density on a bond between two like atoms of a non-metal or metalloid to those atoms.", "Electrons between the atoms, as in an electride, count as an atom's unless the density has a maximum there."], "caution": "The crystal's structure or ground state is in some doubt; see the notes after the results.", "structure": {"cell": {"a": 3.542, "b": 4.417, "c": 7.306}, "sites": [["La", "1a", 0, 0, 0], ["Y", "1c", 0, 0, 0.5], ["In", "2t", 0.5, 0.5, 0.2766]], "relaxed_in": "r²SCAN", "starting_structure": "a calculated one from the Alexandria database"}, "values": {"mean_charges_e": {"La": 1.12, "Y": 1.43, "In": -1.27}, "mean_basin_volumes_Å3": {"La": 26.5, "Y": 18.4, "In": 34.7}}, "ground_state": {"method": "r²SCAN", "program": "our DFT code", "energy_above_hull_meV_per_atom": 11, "magnetic_order": "antiferromagnetic", "kind_of_order_is_decided_in_this_method": false}, "notes_on_the_results": {"notes": ["The remaining notes are on the crystal's structure and ground state.", "The magnetic order is undecided, since the lowest states are too close to rank with confidence. DFT often gives a metal weak moments that the real one lacks, so this one's may not be real."]}, "run_times": {"this_property": ["Our DFT code, r²SCAN single point with Bader charges (8 atoms, 980 k-points, spin-polarised): 65 s on 16 vCPUs (AMD EPYC)."]}}